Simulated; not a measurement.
{"formula": "C14H13NO5", "space_group": "P-1", "property": "refractive index and optical absorption", "method": {"name": "r²SCAN+rVV10 by independent particles, moved to HSE06's gap, without excitons, local fields, phonons or spin–orbit coupling", "program": "dft", "known_error": "In our tests on three crystals of molecules or rare-gas atoms the refractive index was 6 to 9% too high, partly because their relaxed cells are denser than the measured ones."}, "notes": ["Local fields, which are strong in a molecule or a molecular ion, would lower the index most along its bonds, and can halve the birefringence, though they hardly changed a carbonate's.", "The onsets rest on HSE06's gap, which is too narrow in such crystals, and leave out excitons, which lower a real edge and so take back much of that error, or reverse it. In our two tests, that gap lay 0.3 and 0.4 eV above the measured edge of absorption.", "Coordinates of k are in the reciprocal axes of the conventional cell.", "The remaining notes are on the crystal's structure and ground state.", "In a crystal of molecules, the gap in r²SCAN+rVV10 was typically 35 to 45% narrower than by G₀W₀ in our tests."], "structure": {"cell": {"a": 6.89, "b": 8.633, "c": 10.363, "alpha": 100.77, "beta": 99.02, "gamma": 91.37}, "sites": [["C", "2i", 0.0143, 0.4789, 0.2399], ["C", "2i", 0.0508, 0.3917, 0.8322], ["C", "2i", 0.1284, 0.5598, 0.3771], ["C", "2i", 0.1514, 0.6232, 0.7405], ["C", "2i", 0.2389, 0.3554, 0.8598], ["C", "2i", 0.2938, 0.0188, 0.7093], ["C", "2i", 0.2988, 0.2144, 0.9226], ["C", "2i", 0.3007, 0.0119, 0.2302], ["C", "2i", 0.3397, 0.5903, 0.77], ["C", "2i", 0.3871, 0.9207, 0.6195], ["C", "2i", 0.3955, 0.456, 0.832], ["C", "2i", 0.4007, 0.1007, 0.8293], ["C", "2i", 0.3981, 0.9183, 0.1401], ["C", "2i", 0.4102, 0.09, 0.3498], ["H", "2i", 0.036, 0.6397, 0.4317], ["H", "2i", 0.0659, 0.6796, 0.1441], ["H", "2i", 0.0978, 0.2016, 0.0295], ["H", "2i", 0.1091, 0.7252, 0.6975], ["H", "2i", 0.1375, 0.0337, 0.6849], ["H", "2i", 0.1439, 0.0244, 0.2073], ["H", "2i", 0.1787, 0.4709, 0.4351], ["H", "2i", 0.2519, 0.4455, 0.1578], ["H", "2i", 0.2567, 0.6263, 0.3618], ["H", "2i", 0.307, 0.8568, 0.5257], ["H", "2i", 0.316, 0.8575, 0.0456], ["H", "2i", 0.4055, 0.2568, 1.0136], ["H", "2i", 0.4585, 0.6632, 0.7508], ["O", "2i", 0.1293, 0.162, 0.435], ["O", "2i", 0.1347, 0.1338, 0.9516], ["O", "2i", 0.1413, 0.3771, 0.1704], ["O", "2i", 0.4062, 0.2806, 0.5378], ["O", "2i", 0.4289, 0.5699, 0.1354], ["N", "2i", 0.309, 0.1845, 0.4471]], "relaxed_in": "r²SCAN+rVV10", "starting_structure": "a measured one from the Crystallography Open Database"}, "values": {"refractive_index_at_long_wavelengths": 1.78, "electronic_permittivity": 3.18, "refractive_index_at_589_nm": 1.84, "refractive_index_at_589_nm_by_polarisation": {"at 35° from b": 1.6, "at 44° from c": 1.83, "at 14° from a": 2.05}, "birefringence_at_long_wavelengths": 0.387, "birefringence_at_589_nm": 0.451, "abbe_number": 18, "onset_of_direct_absorption_at_1_per_μm_eV": 3.67, "onset_above_band_gap_eV": 0.02, "onset_of_direct_absorption_at_10_per_μm_eV": 3.81, "direct_absorption_at_589_nm_per_μm": 0, "efficiency_of_an_ideal_solar_cell_0.5_μm_thick_by_direct_absorption_percent": 0.6}, "ground_state": {"method": "r²SCAN+rVV10", "program": "dft", "energy_above_hull_meV_per_atom": 333, "magnetic_order": "none"}, "notes_on_the_results": {"notes": ["Every transition is moved up by 1.07 eV, which makes the least direct gap 3.67 eV, as in HSE06. That is also its band gap, to within 0.02 eV.", "The transition across r²SCAN+rVV10's least direct gap, at the zone-boundary point k = (0.5, 0, 0), is forbidden or nearly so: its Kane energy 2|p|²/m is under 0.01 eV. The first transition at that point whose mean Kane energy is 1 eV or more lies 0.77 eV higher.", "Some polarisation reaches 1 per μm at 3.67 eV, and at 4.21 eV all of them do, a spread of 0.55 eV. The first polarisation lies at 36° from a and the last at 30° from b, 72° apart.", "Up to 11 eV, the mean ε₂, smoothed by 0.1 eV, has 5 peaks, of which the lowest in energy and the most prominent are 2.9 at 4.5 eV, 2.4 at 5.0 eV, 3.3 at 5.7 eV and 3.4 at 6.5 eV.", "The remaining notes are on the crystal's structure and ground state.", "Its volume ends 5% smaller than in the measured structure from which it began. The calculation leaves out thermal and zero-point expansion."]}, "run_times": {"this_property": ["HSE06 single point with band energies (66 atoms, 18 k-points, bands at 9 k-points): 61 s on 32 vCPUs (Intel Xeon).", "r²SCAN+rVV10 single point with independent-particle optics (66 atoms, 36 k-points, 255 bands, k·p interpolation between the k-points): 2.2 min on 16 vCPUs (Intel Xeon).", "r²SCAN+rVV10 single point with independent-particle optics (66 atoms, 36 k-points, 1 k-point for the optics, 90 empty bands): 28 s on 16 vCPUs (AMD EPYC).", "Together these used 75 vCPU-minutes."]}}